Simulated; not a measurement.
{"formula": "PtV2S6", "space_group": "C2/m", "property": "orbital make-up of the electronic states", "method": {"name": "r²SCAN+rVV10, with Löwdin's projections of the states", "program": "our DFT code", "known_error": "In our tests on 61 crystals, our DFT code and VASP agreed within 0.05 eV on a centre and 1 point on a share nine times in ten, but another choice of orbitals often changes a share by 10 to 60% of itself, and typically moves a centre by 0.1 eV, or by 0.3 for an early metal's d and 0.7 for a metal's p."}, "notes": ["Our DFT code projects the states on free atoms' orbitals, made orthogonal by Löwdin's method, and our own script averages over energy, so counts and shares are approximate.", "A shell's centre is the mean energy of the middle 80% of its filled states, over all its element's atoms, and its marks are the means around their 10% and 90% points. Its count includes its share of the bonds, so a formally empty shell has one too.", "Energies are from the Fermi level, and states are counted down to −12 eV, or −17 for V 3d and S 3p. A shell may have gaps between its marks, so its centre is a mean and needn't be a level. Weight in a distant band can pull a mark far out, and the centre too.", "Densities of states are of both spins, and are converged to about 5%, except beside narrow peaks and in dips. Those at the Fermi level are averaged over about 0.1 eV, so beside a steep edge they take in its tail.", "The rest of the states lies in shells that aren't named, such as most elements' outer s, or in no orbital, as between the atoms. Most metals' empty p shells aren't projected on, so their neighbours' counts and shares take in part of that weight.", "These states are calculated without spin–orbit coupling, which would split Pt 5d."], "structure": {"cell": {"a": 11.778, "b": 3.076, "c": 9.664, "beta": 115.46}, "sites": [["Pt", "2a", 0, 0, 0], ["V", "4i", 0.321, 0, 0.7063], ["S", "4i", 0.013, 0, 0.2473], ["S", "4i", 0.2179, 0, 0.1339], ["S", "4i", 0.3319, 0, 0.4554]], "relaxed_in": "r²SCAN+rVV10", "starting_structure": "a calculated one from the Alexandria database"}, "values": {"filled_shells": {"Pt 5d": {"electrons_per_atom": 8.5, "centre_eV": -3.84, "lower_mark_eV": -6.2, "upper_mark_eV": -1.5}, "V 3d": {"electrons_per_atom": 3.8, "centre_eV": -2.92, "lower_mark_eV": -7.6, "upper_mark_eV": -0.9}, "S 3p": {"electrons_per_atom": 4.3, "centre_eV": -3.64, "lower_mark_eV": -6.3, "upper_mark_eV": -1.3}}, "states_at_the_fermi_level_per_eV_per_atom": 0.18, "mean_states_per_eV_per_atom_in_ranges_from_the_fermi_level": {"−1.5 to 0 eV": 0.47, "−0.3 to 0 eV": 0.17, "0 to 0.3 eV": 0.16, "0 to 1.5 eV": 0.56}, "shares_at_the_fermi_level_percent": {"V 3d": 35, "S 3p": 30, "Pt 5d": 28, "the rest": 7}, "states_at_the_fermi_level_per_eV_per_atom_of_its_element": {"Pt 5d": 0.44, "V 3d": 0.28, "S 3p": 0.079}}, "ground_state": {"method": "r²SCAN+rVV10", "program": "our DFT code", "energy_above_hull_meV_per_atom": 86, "magnetic_order": "none"}, "notes_on_the_results": {"notes": ["Within 1.5 eV of the Fermi level the density of states, per eV and atom and averaged over about 0.1 eV, is highest (1.22) at +1.40 eV. Within 1.5 eV of the Fermi level it is lowest (0.14) at +0.15 eV."]}, "run_times": {"this_property": ["Our DFT code, r²SCAN+rVV10 single point with density of states (9 atoms, 12×12×12 k-mesh, 23×23×23 k-mesh for the density of states): 1.9 min on 16 vCPUs (AMD EPYC)."]}}